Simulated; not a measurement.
{"formula": "Y3Al5O12", "space_group": "Ia-3d", "property": "the band gap in LAK, TASK, mTASK or HLE17, semilocal stand-ins for a hybrid", "method": {"name": "a meta-GGA made for gaps, starting from the crystal as relaxed in r²SCAN", "program": "VASP 6.6.1", "settings": {"functional": "LAK"}, "run_in": "LAK", "in_general": "Each meta-GGA is self-consistent on the ground state's structure and magnetic order, without spin–orbit coupling. Against measured gaps, our mean signed errors for s–p semiconductors and for insulators over 4.5 eV were: TASK +0.1 and −0.5 eV, mTASK +0.4 and +0.5, LAK −0.2 and −2.4, HLE17 −0.3 and −1.7, and r²SCAN −0.6 and −2.5. All were low for oxides with empty d shells, and TASK averaged −0.7 in oxides and fluorides. VASP gives the levels, and our own scripts find the band edges. Any check in GPAW calls Libxc through a wrapper of our own for LAK and HLE17, and makes some of its PAW files afresh."}, "structure": {"cell": {"a": 12.01}, "sites": [["Y", "24c", 0.125, 0, 0.25], ["Al", "16a", 0, 0, 0], ["Al", "24d", 0.375, 0, 0.25], ["O", "96h", 0.0307, 0.0504, 0.6489]], "relaxed_in": "r²SCAN", "starting_structure": "a measured one from the Crystallography Open Database"}, "values": {"band_gap_in_LAK_in_eV": 5.28, "excess_of_the_least_direct_gap_over_the_band_gap_in_LAK_in_eV": 0}, "notes_on_the_results": {"notes": ["Band gap in LAK, by VASP, on the structure that r²SCAN gave: 5.28 eV, direct, at Γ.", "Band gap in r²SCAN itself, by our DFT code in the ground state: 5.10 eV, direct, at Γ."]}, "run_times": {"this_calculation": ["VASP, LAK ground state and band-edge search (80 atoms, 3×3×3 k-mesh): 51 min on 16 vCPUs (AMD EPYC)."]}}